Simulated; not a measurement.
{"formula": "Ba0.35Sr0.65MoO4", "space_group": "I4_1/a", "property": "random alloy", "of": {"alloy": "Ba1-xSrxMoO4", "x": 0.65}, "method": {"name": "r²SCAN on a special quasirandom cell of 120 atoms, at 0 K and without the entropy of mixing; the gap is HSE06's without spin–orbit coupling, self-consistent on one k-point, plus what a dense mesh adds in the end members, and with degenerate band edges averaged", "program": "The DFT code, and icet 4.0 for the arrangement", "known_error": "In our tests on 35 oxides of early transition metals to which it gave over 4 eV, HSE06's gap was always wider than the measured one, mostly an edge of absorption, by 1.0 eV on average; in 15 alloys, mostly of tetrahedral semiconductors, its bowing was 0.2 eV off on average."}, "notes": ["A point with no name holds a band edge of an end member, and in the alloy may lie on a valley's slope.", "In our tests two codes' mixing energies differed by up to 1.3 meV per atom, which here would be 0.03 eV in the interaction parameter.", "The distances are means over each shared site's 8 nearest atoms.", "The formation energy is relative to fcc Sr (ferromagnetic in r²SCAN, unlike the real metal; the moments lower that metal by about 8 meV per Sr atom), bcc Ba, bcc Mo and O₂ molecules.", "Coordinates of k are in the reciprocal axes of the conventional cell."], "values": {"band_gap_eV": 5.35, "band_gap_with_spin_orbit_eV": 5.35, "gap_type": "direct", "valence_top_at": "Γ", "conduction_bottom_at": "Γ", "gaps_to_the_conduction_edge_at_other_points_eV": {"near k = (0.38, 0.36, 1)": 5.55}, "bowing_at_this_x_eV": 0.09, "end_members_gaps_in_this_structure_eV": {"BaMoO4": 5.59, "SrMoO4": 5.25}, "mixing_energy_meV_per_atom": 6.1, "interaction_parameter_eV_per_shared_site": 0.161, "formation_energy_eV_per_atom": -2.762, "density_g_per_cm3": 4.77, "volume_Å3_per_atom": 15.36, "volume_above_vegards_law_percent": 0.1, "mean_nearest_neighbour_distances_Å": {"Ba–O": 2.73, "Sr–O": 2.62}}, "structure": {"origin_choice": 2, "cell": {"a": 5.483, "c": 12.265}, "sites": [[{"Ba": 0.35, "Sr": 0.65}, "4a", 0, 0.25, 0.125], ["Mo", "4b", 0, 0.25, 0.625], ["O", "16f", 0.1319, 0.0154, 0.705]], "relaxed_in": "r²SCAN", "starting_structure": "one between the relaxed BaMoO4 and SrMoO4, both begun in the structure of BaMoO4, which is a measured one from the Crystallography Open Database"}, "ground_state": {"method": "r²SCAN", "program": "dft", "energy_above_hull_meV_per_atom": 6}, "notes_on_the_results": {"notes": ["The structure is the supercell's average, in BaMoO4's symmetry, and the atoms lie up to 0.17 Å from its sites. A learned potential took the relaxation's first steps, and DFT finished it."]}, "run_times": {"this_property": ["r²SCAN single point, 2 runs (12 atoms): 10 s (4×4×4 k-mesh, spin-polarised) and 10 s (200 k-points) on 4 vCPUs (Intel Xeon).", "r²SCAN relaxation (12 atoms, 4×4×4 k-mesh, 5 steps): 11 s on 4 vCPUs (Intel Xeon).", "r²SCAN single point with band energies, 2 runs (12 atoms, 4×4×4 k-mesh): 8 s (bands at 3 k-points) and 12 s (bands at 44 k-points) on 4 vCPUs (Intel Xeon).", "The learned potential PET-MAD, first guess at the structure, which DFT may not use (12 atoms): 14 s on 4 vCPUs (AMD EPYC).", "r²SCAN single point, 4 runs (12 atoms): from 8 s (200 k-points) to 10 s (80 k-points) on 4 vCPUs (AMD EPYC), summing to 38 s.", "r²SCAN relaxation (12 atoms, 75 k-points, 5 steps): 9 s on 4 vCPUs (AMD EPYC).", "r²SCAN relaxation (120 atoms, 2×2×2 k-mesh, 4 steps): 80 s on 16 vCPUs (AMD EPYC).", "r²SCAN single point with band energies, 4 runs (12 atoms): from 5 s (10 k-points, bands at 2 k-points) to 11 s (75 k-points, bands at 49 k-points) on 4 vCPUs (AMD EPYC), summing to 29 s.", "r²SCAN single point with band energies (120 atoms, 1 k-point, bands at 5 k-points): 48 s on 16 vCPUs (AMD EPYC).", "The learned potential PET-MAD, relaxations of the shaken end members, with the choice of their supercell (120 atoms): 62 s on 4 vCPUs (AMD EPYC).", "HSE06 single point with band energies, 4 runs (12 atoms, bands at 2 k-points): from 11 s to 23 s (both of those: 32 k-points) on 16 vCPUs (AMD EPYC), summing to 66 s.", "icet and the learned potential PET-MAD, search for a special quasirandom structure, and its relaxation to start DFT from (120 atoms): 64 s on 4 vCPUs (AMD EPYC).", "r²SCAN+SOC single point with band energies, 2 runs (12 atoms, 10 k-points, bands at 2 k-points): 10 to 11 s each on 4 vCPUs (AMD EPYC).", "HSE06 single point with unfolded bands (120 atoms, 1 k-point, bands at 2 k-points): 40 min on 16 vCPUs (AMD EPYC).", "Together these used 12 vCPU-hours.", "Its runs, timed or not, include those on its pure end members."]}}